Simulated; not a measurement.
{"formula": "Zr2Cr4Ga3N3", "space_group": "C2/c", "property": "band gap", "method": {"name": "HSE06, without phonons or spin–orbit coupling", "program": "dft", "known_error": "In our tests HSE06 left no gap in two magnets that are measured to have one of about 1 eV or more."}, "notes": ["The calculation keeps the crystal's symmetry, so it could miss a gap that needs orbitals or charges to order, or atoms to pair.", "The remaining notes are on the crystal's structure and ground state.", "r²SCAN can give a metal moments that are too large, or that the real one lacks, and can choose the wrong order."], "caution": "The crystal's structure or ground state is in some doubt; see the notes after the results.", "structure": {"cell": {"a": 8.956, "b": 5.182, "c": 13.219, "beta": 103.14}, "sites": [["Zr", "8f", 0.0445, 0.0835, 0.8832], ["Cr", "8f", 0.1086, 0.4168, 0.0777], ["Cr", "8f", 0.2247, 0.4155, 0.4223], ["Ga", "4e", 0, 0.4393, 0.25], ["Ga", "8f", 0.2386, 0.1554, 0.2493], ["N", "4c", 0.25, 0.25, 0], ["N", "8f", 0.0826, 0.2483, 0.5]], "relaxed_in": "r²SCAN", "starting_structure": "a calculated one from the Open Quantum Materials Database"}, "values": {"band_gap_eV": 0.0}, "ground_state": {"method": "r²SCAN", "program": "dft", "energy_above_hull_meV_per_atom": 90, "band_gap_eV": 0.0, "magnetic_order": "antiferromagnetic"}, "notes_on_the_results": {"notes": ["The remaining notes are on the crystal's structure and ground state.", "Against the structure on which the magnetic orders were first compared, the lowest one's relaxation strains the crystal by up to 2.3% and shifts atoms by up to 0.08 Å."]}, "run_times": {"this_property": ["HSE06 single point with band energies (24 atoms, 54 k-points, bands at 11 k-points, spin-polarised): 7.3 min on 16 vCPUs (AMD EPYC).", "PBEsol+U single point, 2 runs (24 atoms, 9 k-points, spin-polarised): 11 to 23 s each on 4 vCPUs.", "PBEsol+U search for the lowest filling of the orbitals (24 atoms, 9 k-points, spin-polarised, light settings): 3.7 min on 4 vCPUs (AMD EPYC).", "HSE06 single point (24 atoms, 54 k-points, spin-polarised): 41 min on 16 vCPUs (Intel Xeon).", "Together these used 13 vCPU-hours."]}}